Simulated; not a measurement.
{"film": "amorphous SiO₂ with one OH group to six Si", "guest": "Na", "charge": "+1", "method": "Plane-wave PAW DFT in our DFT code, at Γ, in fixed periodic cells with one added atom of the guest. Many starts were proposed by a learned potential, and r²SCAN found every structure here, with a cutoff of 330 eV, coarse grids and a held total spin. Energies are single points at those structures, with a free spin and the program's search for lower electronic states, in r²SCAN, r²SCAN+rVV10 and PBEsol at 570 eV, and in HSE06 and DD-PBE0 at 510 eV. (The cutoffs are smooth, and the program's warnings quote their upper ends, 10% higher.) Another method may prefer another site, spin or path than r²SCAN's. DD-PBE0 is PBE0 with 1/ε∞ of exact exchange, here 0.47. A full shell with a wide gap was tested for a magnetic state only in r²SCAN. There is no spin–orbit coupling, and no thermal or zero-point term. A cell's highest filled and lowest empty Kohn–Sham levels are given where they lie at the guest, shifted for its images, which can put them outside the gap.", "cells": "The film is modelled by 5 periodic cells, with no surface, which were chosen from 12 for a low energy and a wide gap. Each was built from chosen groups, with no dangling bond, by Wooten, Winer and Weaire's bond switching on our own rough springs, at a chosen 2.15 g/cm³, so its chemistry is assumed, and a deposited film has more defects. The learned potential PET-MAD-S 1.6 then relaxed each, with or without a brief anneal, and kept whichever of 60 or more local disturbances lowered it, and r²SCAN+rVV10 relaxed it to zero stress. This record uses 3 of them.", "check_against_measurements": "This film and charge haven't been checked. In the method's main check, which it missed, singly charged ions' barriers in SiO₂ and As₂Se₃ were about a quarter too low. Six looser comparisons were from 56% too low to 31% too high, and four disputed or doubtful measurements were missed by factors of 2 to 9.", "known_errors": "Cells' barriers scatter by a median 21% of their mean. A missed chain leaves a barrier too high, and a missed site too low. Searched twice as hard from another seed, 11 barriers under 2.8 eV moved by a mean of 7% (37% at worst). Higher ones are usually too high: 11 moved by a mean of 12% (39% at worst), mostly downwards. The RPA, at r²SCAN's structures, differed from 113 full shells' barriers by a mean of 4%, and VASP's r²SCAN from 14 barriers by 1%. In cells four times as large, 9 barriers at charge +1 moved by a mean of 1.4%, and 3 other saddles weren't found again. Real films have rarer and deeper traps, and other defects, than a few small cells do.", "film_alone": {"atoms_in_a_cell": {"Si": 36, "O": 75, "H": 6}, "density_g_per_cm3": 2.2, "r²SCAN_permittivity_at_Γ_as_a_median_of_three_cells": {"static": 3.94, "optical": 2.13}, "gap_at_Γ_eV": {"r²SCAN": 6.36, "r²SCAN+rVV10": 6.23, "PBEsol": 5.64, "HSE06": 7.5, "DD-PBE0": 10.59}}, "definitions": "A cell's barrier is the highest top on the lowest chain of hops found that takes the guest from its lowest site to a site at least 10 Å away, and counts from the lowest site. The search, in r²SCAN, pulled the guest from the low sites in many directions, ran elastic bands between some of them, converged the saddles that mattered, and relaxed to both sides of each. The other methods were run only at the first site and r²SCAN's one or two highest tops, so they can miss their own highest. It's that atom's own barrier, with no field and no other defect. The charge is the whole cell's, and the barrier has no correction for its images. The film's strain energy is that of its atoms as they stand, with the guest taken away, over the untouched film. Its lasting change compares the last site with the first, each emptied and relaxed. Two of the film's atoms count as bonded up to 0.33 Å over their covalent radii's sum, unless both are Si, Ge, B or P and they share two or more N, O or C neighbours. A bond is listed as broken or made only if their distance also changes by over 0.5 Å, and a metal's contacts with metals, Si or Ge aren't listed.", "this_charge's_mean_energy_over_the_stablest_at_mid-gap_eV": {"r²SCAN": 0.0, "HSE06": 0.0}, "mean_barrier_eV": {"r²SCAN": 0.6, "r²SCAN+rVV10": 0.62, "PBEsol": 0.52, "HSE06": 0.54, "DD-PBE0": 0.57}, "methods_spread_percent_of_r²SCAN's": 17, "methods_agree_on_the_cells'_order": false, "rates": {"about": "log₁₀ of the rate a second of such a move, from each method's mean barrier, with an assumed prefactor of 10¹³ a second, no field, and the film and the charge unchanged. An error of 0.2 eV is 1.5 powers of ten at 400 °C.", "100 °C": {"r²SCAN": 4.9, "r²SCAN+rVV10": 4.6, "PBEsol": 6.0, "HSE06": 5.7, "DD-PBE0": 5.3, "r²SCAN's_slowest_and_fastest_cells": [2.7, 6.4]}, "400 °C": {"r²SCAN": 8.5, "r²SCAN+rVV10": 8.4, "PBEsol": 9.1, "HSE06": 9.0, "DD-PBE0": 8.7, "r²SCAN's_slowest_and_fastest_cells": [7.3, 9.4]}}, "by_cell": {"cell 1": {"search": "440 pulls and 22 bands met 88 sites and 32 converged saddles, in 11,357 force calls, of which the last 3,646 gained little or nothing.", "barrier_eV": {"r²SCAN": 0.55, "r²SCAN+rVV10": 0.58, "PBEsol": 0.53, "HSE06": 0.5, "DD-PBE0": 0.42, "RPA on r²SCAN's orbitals, at Γ only, with a screening cutoff of 400 eV": 0.5}, "r²SCAN": {"lowest_site": {"film's_bonds_changed": "none", "neighbours_Å": "O 2.33, O 2.37, O 2.54, O 2.59, O 2.61, O 2.81", "guest's_Bader_charge_e": 0.91, "cell's_moment_μB": 0, "film's_strain_energy_eV": 0.43, "atoms_within_3.6_Å_of_the_guest_xyz": "O -0.98 1.96 -0.79; O -0.50 -1.67 -1.61; O 1.83 1.64 0.65; O 2.21 -1.33 -0.24; O 1.84 0.62 -1.75; H -1.19 2.45 0.04; O 0.87 0.49 2.63; H -0.33 -1.56 -2.55; O -2.38 -1.17 1.56; Si 2.40 1.85 -0.83; Si 2.58 -0.84 -1.75; O -2.90 0.45 -1.57; Si -0.62 -3.17 -0.95; Si 1.75 1.80 2.26; O 0.57 -3.33 0.14; Si -2.24 1.91 -1.82; Si 2.09 -2.83 0.36"}, "highest_top": {"distance_from_the_lowest_site_Å": 6.1, "film's_bonds_changed_since_then": "none", "neighbours_Å": "O 2.23, O 2.29, O 2.52, O 2.57, O 2.67", "guest's_Bader_charge_e": 0.91, "cell's_moment_μB": 0, "film's_strain_energy_eV": 0.71, "atoms_within_3.6_Å_of_the_guest_xyz": "O -0.46 -1.55 1.55; O -0.78 -1.97 -0.85; O 1.68 1.49 1.13; O 1.50 1.54 -1.42; O -0.37 2.65 0.00; Si 1.23 2.46 -0.11; Si -1.19 -2.63 0.58; H -0.54 -1.57 2.52; O -3.07 -0.19 -0.39; O 0.09 -1.29 -3.17; Si -0.88 -2.34 -2.43"}, "hops": [{"top_eV": 0.21, "top_is": "a site with next to no barrier beside it", "neighbours_at_the_top_Å": "O 2.22, O 2.29, O 2.31, O 2.51, O 2.56", "next_site_eV": 0.11, "neighbours_there_Å": "O 2.27, O 2.30, O 2.43, O 2.48, O 2.62", "guest_moves_Å": 1.8, "film's_largest_move_Å": 1.0, "lesser_sites_passed": 2}, {"top_eV": 0.25, "neighbours_at_the_top_Å": "O 2.22, O 2.23, O 2.34, O 2.37, O 2.41, O 2.91", "next_site_eV": 0.14, "neighbours_there_Å": "O 2.27, O 2.33, O 2.41, O 2.57, O 2.57, O 2.72", "guest_moves_Å": 3.1, "film's_largest_move_Å": 0.9, "lesser_sites_passed": 2}, {"top_eV": 0.3, "neighbours_at_the_top_Å": "O 2.26, O 2.36, O 2.40, O 2.42, O 2.55, O 2.72, O 2.90", "next_site_eV": 0.1, "neighbours_there_Å": "O 2.31, O 2.38, O 2.46, O 2.49, O 2.50, O 2.62", "guest_moves_Å": 0.2, "film's_largest_move_Å": 1.9}, {"top_eV": 0.55, "neighbours_at_the_top_Å": "O 2.23, O 2.29, O 2.52, O 2.57, O 2.67", "next_site_eV": 0.29, "neighbours_there_Å": "O 2.32, O 2.39, O 2.48, O 2.57, O 2.71", "guest_moves_Å": 3.5, "film's_largest_move_Å": 0.9, "lesser_sites_passed": 2}, {"top_eV": 0.41, "neighbours_at_the_top_Å": "O 2.31, O 2.55, O 2.72, O 2.90", "next_site_eV": 0.07, "neighbours_there_Å": "O 2.33, O 2.34, O 2.54, O 2.88", "guest_moves_Å": 2.4, "film's_largest_move_Å": 2.3}, {"top_eV": 0.47, "top_is": "a site with next to no barrier beside it", "neighbours_at_the_top_Å": "O 2.40, O 2.49, O 2.52, O 2.77", "next_site_eV": 0.47, "neighbours_there_Å": "O 2.40, O 2.49, O 2.52, O 2.77", "guest_moves_Å": 4.0, "film's_largest_move_Å": 0.9}], "film's_bonds_changed_at_the_end": "none", "lasting_change_in_the_film_eV": 0.0}}, "cell 2": {"search": "289 pulls and 14 bands met 79 sites and 30 converged saddles, in 8,652 force calls, of which the last 3,573 gained little or nothing.", "barrier_eV": {"r²SCAN": 0.49, "r²SCAN+rVV10": 0.53, "PBEsol": 0.32, "HSE06": 0.38, "DD-PBE0": 0.5}, "r²SCAN": {"lowest_site": {"film's_bonds_changed": "none", "neighbours_Å": "O 2.38, O 2.40, O 2.43, O 2.50, O 2.52, O 2.79, O 2.91", "guest's_Bader_charge_e": 0.91, "cell's_moment_μB": 0, "film's_strain_energy_eV": 0.46, "atoms_within_3.6_Å_of_the_guest_xyz": "O -1.45 -0.82 1.69; O 1.94 -1.22 -0.70; O 0.08 2.16 1.12; O -2.44 -0.10 -0.51; O 0.05 1.70 -1.86; O 0.25 -1.16 -2.53; O 2.15 1.91 -0.47; Si -2.85 -0.88 0.86; Si 1.85 -1.00 -2.32; H 2.80 -1.37 -0.30; H -0.52 1.74 -2.63; Si 1.68 1.84 -2.01; Si 1.56 2.80 0.76; Si -1.35 2.93 1.39; O 2.28 0.51 -2.71"}, "highest_top": {"distance_from_the_lowest_site_Å": 8.0, "film's_bonds_changed_since_then": "none", "neighbours_Å": "O 2.36, O 2.67, O 2.90", "guest's_Bader_charge_e": 0.95, "cell's_moment_μB": 0, "film's_strain_energy_eV": 0.41, "atoms_within_3.6_Å_of_the_guest_xyz": "O 0.42 1.96 -1.24; H 1.27 2.14 -0.82; O 1.34 0.53 2.25; O -0.98 1.58 2.22; O 2.85 1.15 0.17; O 0.17 -0.60 -3.12; H 1.12 -2.86 0.85; O 0.35 -3.19 0.34; O 2.59 0.15 -2.21; Si 0.18 1.12 3.27; Si 2.73 1.29 1.79"}, "hops": [{"top_eV": 0.45, "neighbours_at_the_top_Å": "O 2.30, O 2.52, O 2.56, O 2.57, O 2.89", "next_site_eV": 0.09, "neighbours_there_Å": "O 2.41, O 2.43, O 2.65, O 2.69, O 2.71", "guest_moves_Å": 3.8, "film's_largest_move_Å": 1.6}, {"top_eV": 0.16, "neighbours_at_the_top_Å": "O 2.42, O 2.44, O 2.64, O 2.69, O 2.74", "next_site_eV": 0.05, "neighbours_there_Å": "O 2.41, O 2.42, O 2.65, O 2.66, O 2.71", "guest_moves_Å": 0.0, "film's_largest_move_Å": 1.6}, {"top_eV": 0.46, "neighbours_at_the_top_Å": "O 2.44, O 2.44, O 2.54", "next_site_eV": 0.36, "neighbours_there_Å": "O 2.41, O 2.49, O 2.69, O 2.86", "guest_moves_Å": 4.5, "film's_largest_move_Å": 0.7}, {"top_eV": 0.43, "neighbours_at_the_top_Å": "O 2.37, O 2.44, O 2.60, O 2.64", "next_site_eV": 0.13, "neighbours_there_Å": "O 2.42, O 2.46, O 2.48, O 2.53, O 2.71, O 2.88", "guest_moves_Å": 3.2, "film's_largest_move_Å": 1.4, "lesser_sites_passed": 1}, {"top_eV": 0.49, "neighbours_at_the_top_Å": "O 2.36, O 2.67, O 2.90", "next_site_eV": 0.08, "neighbours_there_Å": "O 2.35, O 2.36, O 2.46, O 2.50, O 2.55, O 2.76", "guest_moves_Å": 7.4, "film's_largest_move_Å": 2.0, "lesser_sites_passed": 3}], "film's_bonds_changed_at_the_end": "none", "lasting_change_in_the_film_eV": -0.04}}, "cell 3": {"search": "187 pulls and 9 bands met 57 sites and 29 converged saddles, in 6,678 force calls, of which the last 3,936 gained little or nothing.", "barrier_eV": {"r²SCAN": 0.76, "r²SCAN+rVV10": 0.76, "PBEsol": 0.7, "HSE06": 0.76, "DD-PBE0": 0.79}, "r²SCAN": {"lowest_site": {"film's_bonds_changed": "none", "neighbours_Å": "O 2.33, O 2.36, O 2.41, O 2.49", "guest's_Bader_charge_e": 0.92, "cell's_moment_μB": 0, "film's_strain_energy_eV": 0.41, "atoms_within_3.6_Å_of_the_guest_xyz": "O -0.22 2.27 -0.48; O 1.26 -1.77 -0.93; O -1.23 -0.85 1.89; O 2.00 0.35 1.45; H 1.31 -2.64 -0.51; O -1.75 -2.48 -0.20; H 2.04 1.07 2.10; Si -1.54 -2.40 1.40; O 2.36 0.10 -2.26; O -2.48 1.51 -1.50; Si -1.21 2.47 -1.79; Si 2.73 -1.24 -1.42; Si 0.62 3.42 0.37; Si 3.14 -0.83 1.45; Si -0.73 -0.63 3.46"}, "highest_top": {"distance_from_the_lowest_site_Å": 5.7, "film's_bonds_changed_since_then": "none", "neighbours_Å": "O 2.21, O 2.26, O 2.52, O 2.68, O 2.90", "guest's_Bader_charge_e": 0.91, "cell's_moment_μB": 0, "film's_strain_energy_eV": 0.38, "atoms_within_3.6_Å_of_the_guest_xyz": "O -0.02 -1.58 -1.55; O 0.11 2.24 -0.25; O 1.45 -1.13 1.73; O 1.69 1.39 1.55; Si 1.21 0.24 2.58; O -0.40 0.34 2.85; Si -1.37 -1.30 -2.44; Si 1.36 2.74 0.72; O -1.33 0.25 -2.90; O -2.61 -1.49 -1.41; O 0.80 -3.21 0.29; Si -1.28 3.05 -0.67; Si 0.75 -3.02 -1.32; O -2.54 2.36 0.09; Si 1.21 -2.75 1.78"}, "hops": [{"top_eV": 0.66, "neighbours_at_the_top_Å": "O 2.28, O 2.57, O 2.79, O 2.84", "next_site_eV": 0.2, "neighbours_there_Å": "O 2.33, O 2.38, O 2.58, O 2.75, O 2.90", "guest_moves_Å": 4.6, "film's_largest_move_Å": 2.0, "lesser_sites_passed": 3}, {"top_eV": 0.49, "neighbours_at_the_top_Å": "O 2.35, O 2.36, O 2.51, O 2.56", "next_site_eV": 0.23, "neighbours_there_Å": "O 2.40, O 2.43, O 2.54, O 2.58, O 2.77", "guest_moves_Å": 3.5, "film's_largest_move_Å": 0.8}, {"top_eV": 0.66, "neighbours_at_the_top_Å": "O 2.34, O 2.38, O 2.47, O 2.53", "next_site_eV": 0.21, "neighbours_there_Å": "O 2.17, O 2.29, O 2.36, O 2.65, O 2.68, O 2.87", "guest_moves_Å": 4.5, "film's_largest_move_Å": 1.7, "lesser_sites_passed": 2}, {"top_eV": 0.76, "neighbours_at_the_top_Å": "O 2.21, O 2.26, O 2.52, O 2.68, O 2.90", "next_site_eV": 0.32, "neighbours_there_Å": "O 2.32, O 2.45, O 2.61, O 2.65, O 2.67", "guest_moves_Å": 5.8, "film's_largest_move_Å": 1.2, "lesser_sites_passed": 2}, {"top_eV": 0.58, "neighbours_at_the_top_Å": "O 2.36, O 2.73, O 2.82, O 2.88", "next_site_eV": 0.07, "neighbours_there_Å": "O 2.41, O 2.46, O 2.54, O 2.65, O 2.66", "guest_moves_Å": 5.3, "film's_largest_move_Å": 1.0, "lesser_sites_passed": 1}], "film's_bonds_changed_at_the_end": "none", "lasting_change_in_the_film_eV": -0.05}}}, "run_times": ["further relaxations at one charge, in r²SCAN at the searches' cutoff, in our DFT code, 3 runs (118 atoms): 593 to 812 s each on 8 vCPUs (AMD EPYC).", "a stretch of the search for hops, in r²SCAN at the searches' cutoff, in our DFT code, 12 runs (118 atoms): 271 to 7,556 s each on 8 vCPUs (AMD EPYC, Intel Xeon).", "single points in r²SCAN, with the search for lower states, in our DFT code, 11 runs (117 to 118 atoms): 98 to 349 s each on 8 vCPUs (AMD EPYC, Intel Xeon).", "single points in r²SCAN, then r²SCAN+rVV10, then PBEsol, with the search for lower states, in our DFT code, 9 runs (118 atoms): 58 to 139 s each on 8 vCPUs (AMD EPYC).", "single points in HSE06, then DD-PBE0, with the search for lower states, in our DFT code, 9 runs (118 atoms): 13 to 25 s each on one H200.", "relaxations of the film with the guest taken out, in r²SCAN at the searches' cutoff, in our DFT code, 3 runs (117 atoms): 174 to 410 s each on 4 vCPUs (AMD EPYC, Intel Xeon).", "single point with r²SCAN, then the RPA, in our DFT code, 3 runs (118 atoms): 44 to 48 s each on one H200.", "bands that could complete a lower chain, in r²SCAN at the searches' cutoff, in our DFT code (118 atoms): 31 s on one H100."]}